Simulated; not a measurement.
{"subject": "A step of wet etching: the Ge–Si bond of Ge(OH)₃–SiH₃, attacked in water by H₃O⁺ (hydrolysis), with 3 further water molecules", "context": "The cluster is a free molecule that stands for one site of SiGe, with no lattice to hold it. The etchant is met in acid baths. Clusters and etchants are crossed systematically, so this needn't be a workable etch, and one step's rate isn't a film's etch rate.", "cluster_smiles": "[OH][Ge:1]([OH])([OH])[SiH3:2]", "etchant_smiles": "[OH3+:3]", "numbered_atoms": "1 is the centre, 2 leaves it, and 3 or an atom like it attacks. Protons on N, O, S and halogens are free to move, so the names are of the starting forms.", "total_charge": 1, "method": {"search": "A learned potential (OrbMol-v2), with a correction for the solvent that we fitted to DFT, searched at random for the complexes, intermediates and saddles, with protons passing directly or by way of the other molecules. It kept only paths on which the named etchant breaks the named bond, though a water may bind the centre too, and which leave the cluster's other bonds whole. So an attack by another of the molecules, on another bond or on a capping group may be faster. Most of that search ran on a quicker network that we taught to copy the potential, which then refined the lowest. All structures are closed shells, so no path by way of radicals, or of the solid's own electrons and holes, was searched.", "structures_and_vibrations": "B3LYP-D4 in PySCF, in a C-PCM continuum of water with SMD's radii (but at least 2 Å for metals), then converged the lowest candidates, followed each saddle downhill to both its ends by relaxations in short steps, and gave the vibrations, by differences of its forces. Its basis is def2-SVP on H to F, and def2-TZVP on heavier atoms without the main groups' f functions, with diffuse functions on N, chalcogens and halogens. Every structure, vibration and energy here is from DFT or beyond. ", "energies": "Final energies are single points by PySCF, in the def2-TZVPD basis with density fitting, in SMD's continuum of water at 25 °C, with SMD18's radii for Br and I and at least 2 Å for each metal. Elements past Kr have def2's scalar-relativistic core potentials, and there is no other relativity, no spin–orbit coupling and no counterpoise correction. The second continuum is C-PCM, with 1.2 times the van der Waals radii (1.32 Å for H, and at least 2.4 Å for metals) and no surface tensions. The values in a vacuum are on the same structures. There most ions with two or more negative charges don't bind their last electrons, which only the basis holds in. CCSD(T) is a composite estimate of its basis limit in a vacuum, with ωB97M-V's solvation energy added: Hartree–Fock in quadruple zeta, MP2's correlation extrapolated from triple and quadruple zeta (both by PySCF), and Psi4's DLPNO-CCSD(T) less its local MP2 in triple zeta, with its normal cut-offs, but for a tight one on pairs and looser ones on triples. The bases are jun-cc-pV(n+d)Z for H, B to F and Al to Cl, cc-pwCVnZ for the d block, and aug-cc-pwCVnZ less its highest diffuse shell for the heavier p block, with core potentials from Cu on. The d block's outer cores and the heavier p block's d shells are correlated, and other cores are frozen. On 14 small reactions of ours, the local approximation was 0.014 eV (0.6% of their mean size) from canonical CCSD(T) on average, and at most 0.04 eV (3%), and bound every complex a little too weakly.", "charges_and_bond_orders": "Charges, Wiberg's bond orders (both in intrinsic atomic orbitals) and frontier levels are ωB97M-V's in SMD. Atoms are numbered by their lines in that point's own structure, and angles are in degrees.", "free_energies": "A free energy adds to each method's energy the zero-point and thermal terms of a rigid rotor and harmonic oscillator, with Grimme's free-rotor entropy for soft modes, at 1 mol/L. Each state is the lowest arrangement that was found for it, with no symmetry number or entropy of conformers, so values are for one bond. Changes of conformer and of hydrogen bonds, the moves of protons away from an intermediate's centre or within the reactants' and products' complexes, and a metal's uptake of water are all taken to be fast.", "barriers_and_rates": "The barrier is the largest rise in free energy along the path, from the separate reactants, their complex, or any intermediate that is reached before that rise's top. B3LYP-D4, with estimated thermal terms, judges which minima off the path are so reached. But where such a minimum seemed deep enough to raise the barrier, and its way in lay within about 30 kJ/mol of that top, ωB97M-V at 25 °C settles it for all methods. Every method's barrier is along the path that is lowest by ωB97M-V, which needn't be its own lowest. Rates are Eyring's, with no tunnelling or recrossing. The continuum is that of pure water at 25 °C at every temperature, which is a rough stand-in for a hot or concentrated bath, and its own entropy is counted in the energy. Bringing molecules together costs a gas's entropy here, so a barrier from the separate reactants probably grows too fast with temperature, by roughly 15 kJ/mol in 100 K, and these rates give no reliable activation energy."}, "known_errors": "These calculations missed their check against measurements, in every method. On 31 measured rates of molecules in water, ωB97M-V's barriers are 13 kJ/mol (17%) off on average, which is over a hundredfold in rate. It orders 49 of 53 clearly different pairs of molecules' rates rightly, but its differences are about as far off as the measured ones are large. Against 19 etch rates of Si, Ge and their compounds, each taken as one site's barrier, it's 27 kJ/mol (30%) off, and orders only 16 of 21 clear pairs rightly, so it doesn't predict selectivities. Its 22 activation energies are 30 kJ/mol (51%) too low on average. No molecule tested an oxidation, fluoride's attack on Si, or any bond of Si or Ge but Si–O, and nothing tested HfO₂, ZrO₂, a low-k film or any III–V compound but AlN. For bonds of Ge, ωB97M-V rightly makes SiGe slower than Si in TMAH, but with a barrier 40 kJ/mol (46%) too high. That of Ge in H₂O₂ is 57 (83%) too high, which wrongly makes it slower than Si there, though it really etches far faster. H₃O⁺ has to stay beside the bond, and one of its own few waters attacks, so its barrier is probably higher than in a bath. Water's own path also runs in such a bath, so a barrier above water's doesn't mean that this etchant slows the step. In our own tests, three new searches in place of the one, with an earlier and less thorough way of following them up, moved 102 barriers by 4 kJ/mol (6%) on average, 13 of them by over 10, and by at most 26. Converging and vibrating the structures again in a triple-zeta basis on every atom moved 21 smaller cases' barriers by 1.2 kJ/mol (1.4%) on average, and by at most 4. The forces leave out the grid's response. Adding it, on a finer grid, moved 34 structures' free energies by 0.3 kJ/mol on average (0.4% of a typical barrier), and by at most 3.", "separate_reactants": {"about": "The zero of every level is the cluster alone at 1 mol/L, and the etchant together with its waters at 1 mol/L, each in the continuum.", "cluster": {"centre": "Ge2", "centre's_charge": 1.35, "centre's_neighbours": [{"atoms": "Ge2–Si5", "group": "SiH₃, which leaves", "length_ang": 2.4, "bond_order": 0.9, "charge": 0.41}, {"atoms": "Ge2–O1", "group": "OH", "length_ang": 1.802, "bond_order": 0.75, "charge": -0.89, "hydrogen_bonds_accepted": 0, "angle_from_the_leaving_atom": 115}, {"atoms": "Ge2–O3", "group": "OH", "length_ang": 1.795, "bond_order": 0.76, "charge": -0.88, "hydrogen_bonds_accepted": 0, "angle_from_the_leaving_atom": 117}, {"atoms": "Ge2–O4", "group": "OH", "length_ang": 1.808, "bond_order": 0.73, "charge": -0.89, "hydrogen_bonds_accepted": 0, "angle_from_the_leaving_atom": 114}], "highest_filled_eV": -10.209, "lowest_empty_eV": 0.716}, "etchant_with_its_waters": {"molecules": "H₃O⁺ + 3 H₂O", "highest_filled_eV": -12.24, "imaginary_modes_counted_as_real_per_cm": ["30i"]}}, "mechanism": "dissociative: the bond breaks before the new group binds", "lowest_path_found": [{"point": "the reactants' complex", "molecules": "GeSiH₆O₃ + H₃O⁺ + 3 H₂O", "free_energy_at_25_C_kJ_per_mol": {"ωB97M-V": 19.8, "PBE0-D3(BJ)": 11.8, "r²SCAN-D4": 12.5, "LC-ωPBE-D3(BJ)": 20.8, "ωB97M-V in C-PCM": 11.8}, "energy_without_thermal_terms_by_ωB97M-V_kJ_per_mol": -46.5, "centre": "Ge2", "centre's_charge": 1.35, "centre's_neighbours": [{"atoms": "Ge2–Si5", "group": "SiH₃, which leaves", "length_ang": 2.401, "bond_order": 0.9, "charge": 0.44}, {"atoms": "Ge2–O1", "group": "OH", "length_ang": 1.804, "bond_order": 0.74, "charge": -0.83, "hydrogen_bonds_accepted": 1, "angle_from_the_leaving_atom": 116}, {"atoms": "Ge2–O3", "group": "OH", "length_ang": 1.804, "bond_order": 0.74, "charge": -0.83, "hydrogen_bonds_accepted": 1, "angle_from_the_leaving_atom": 116}, {"atoms": "Ge2–O4", "group": "OH", "length_ang": 1.804, "bond_order": 0.73, "charge": -0.83, "hydrogen_bonds_accepted": 1, "angle_from_the_leaving_atom": 116}]}, {"point": "saddle 1", "what": "Between the two ends of its descents, Ge2–Si5 breaks and H24 moves from O9 to Si5.", "unstable_mode_per_cm": "1197i", "that_mode_mostly_changes": ["O9–H24", "Si5–H24"], "free_energy_at_25_C_kJ_per_mol": {"ωB97M-V": 231.9, "PBE0-D3(BJ)": 220.7, "r²SCAN-D4": 208.5, "LC-ωPBE-D3(BJ)": 237.6, "ωB97M-V in C-PCM": 229.7}, "energy_without_thermal_terms_by_ωB97M-V_kJ_per_mol": 170.5, "centre": "Ge2", "centre's_charge": 1.57, "centre's_neighbours": [{"atoms": "Ge2–Si5", "group": "SiH₄, which leaves", "length_ang": 2.695, "bond_order": 0.37, "charge": 0.59}, {"atoms": "Ge2–O1", "group": "OH", "length_ang": 1.759, "bond_order": 0.83, "charge": -0.86, "hydrogen_bonds_accepted": 0, "angle_from_the_leaving_atom": 121}, {"atoms": "Ge2–O3", "group": "OH", "length_ang": 1.752, "bond_order": 0.85, "charge": -0.86, "hydrogen_bonds_accepted": 0, "angle_from_the_leaving_atom": 110}, {"atoms": "Ge2–O4", "group": "OH", "length_ang": 1.767, "bond_order": 0.8, "charge": -0.83, "hydrogen_bonds_accepted": 0, "angle_from_the_leaving_atom": 86}], "other_changing_bonds": [{"atoms": "Si5–H24", "length_ang": 1.781, "bond_order": 0.43}, {"atoms": "O9–H24", "length_ang": 1.499, "bond_order": 0.17}]}, {"point": "intermediate 1", "what": "an intermediate with the bond broken and nothing in its place", "molecules": "GeH₃O₃⁺ + SiH₄ + 4 H₂O", "free_energy_at_25_C_kJ_per_mol": {"ωB97M-V": 166.3, "PBE0-D3(BJ)": 165.7, "r²SCAN-D4": 156.1, "LC-ωPBE-D3(BJ)": 176.3, "ωB97M-V in C-PCM": 168.2}, "energy_without_thermal_terms_by_ωB97M-V_kJ_per_mol": 108.2, "centre": "Ge2", "centre's_charge": 1.76, "centre's_neighbours": [{"atoms": "Ge2–Si5", "group": "SiH₄, which leaves", "length_ang": 3.188, "bond_order": 0.1, "charge": 0.76}, {"atoms": "Ge2–O1", "group": "OH", "length_ang": 1.739, "bond_order": 0.87, "charge": -0.83, "hydrogen_bonds_accepted": 1, "angle_from_the_leaving_atom": 81}, {"atoms": "Ge2–O3", "group": "OH", "length_ang": 1.731, "bond_order": 0.92, "charge": -0.83, "hydrogen_bonds_accepted": 0, "angle_from_the_leaving_atom": 111}, {"atoms": "Ge2–O4", "group": "OH", "length_ang": 1.722, "bond_order": 0.95, "charge": -0.84, "hydrogen_bonds_accepted": 0, "angle_from_the_leaving_atom": 107}]}, {"point": "held point 1", "what": "No lower saddle was found for this part, in which Ge2–O6 forms and H22 moves from O6 to O7. In its place this is the structure relaxed with Ge2–O6 held apart, from which DFT falls to the bonded side when it's let go.", "force_left_on_that_bond_eV_per_ang": 0.04, "free_energy_at_25_C_kJ_per_mol": {"ωB97M-V": 179.1, "PBE0-D3(BJ)": 183.1, "r²SCAN-D4": 172.1, "LC-ωPBE-D3(BJ)": 190.3, "ωB97M-V in C-PCM": 175.3}, "energy_without_thermal_terms_by_ωB97M-V_kJ_per_mol": 129.1, "centre": "Ge2", "centre's_charge": 1.76, "centre's_neighbours": [{"atoms": "Ge2–Si5", "group": "SiH₄, which leaves", "length_ang": 3.162, "bond_order": 0.1, "charge": 0.78}, {"atoms": "Ge2–O1", "group": "OH", "length_ang": 1.729, "bond_order": 0.92, "charge": -0.85, "hydrogen_bonds_accepted": 0, "angle_from_the_leaving_atom": 78}, {"atoms": "Ge2–O3", "group": "OH", "length_ang": 1.732, "bond_order": 0.91, "charge": -0.83, "hydrogen_bonds_accepted": 0, "angle_from_the_leaving_atom": 108}, {"atoms": "Ge2–O4", "group": "OH", "length_ang": 1.744, "bond_order": 0.87, "charge": -0.82, "hydrogen_bonds_accepted": 0, "angle_from_the_leaving_atom": 109}, {"atoms": "Ge2–O6", "group": "OH₂", "length_ang": 3.459, "bond_order": 0, "charge": -0.78, "hydrogen_bonds_accepted": 1, "angle_from_the_leaving_atom": 157}]}, {"point": "the products' complex", "molecules": "GeH₄O₄ + SiH₄ + H₃O⁺ + 2 H₂O", "free_energy_at_25_C_kJ_per_mol": {"ωB97M-V": 21.2, "PBE0-D3(BJ)": 30.3, "r²SCAN-D4": 21.0, "LC-ωPBE-D3(BJ)": 27.3, "ωB97M-V in C-PCM": 32.7}, "energy_without_thermal_terms_by_ωB97M-V_kJ_per_mol": -41.3, "centre": "Ge2", "centre's_charge": 1.8, "centre's_neighbours": [{"atoms": "Ge2–Si5", "group": "SiH₄, which leaves", "length_ang": 4.332, "bond_order": 0, "charge": 0.58}, {"atoms": "Ge2–O1", "group": "OH", "length_ang": 1.783, "bond_order": 0.75, "charge": -0.83, "hydrogen_bonds_accepted": 1}, {"atoms": "Ge2–O3", "group": "OH", "length_ang": 1.793, "bond_order": 0.72, "charge": -0.82, "hydrogen_bonds_accepted": 1}, {"atoms": "Ge2–O4", "group": "OH", "length_ang": 1.766, "bond_order": 0.81, "charge": -0.85, "hydrogen_bonds_accepted": 0}, {"atoms": "Ge2–O8", "group": "OH", "length_ang": 1.759, "bond_order": 0.81, "charge": -0.86, "hydrogen_bonds_accepted": 0}]}], "barrier": {"at_25_C_kJ_per_mol": {"ωB97M-V": 231.9, "PBE0-D3(BJ)": 220.7, "r²SCAN-D4": 208.5, "LC-ωPBE-D3(BJ)": 237.6, "ωB97M-V in C-PCM": 229.7}, "range_over_the_methods_kJ_per_mol": 29.1, "that_range_as_percent_of_ωB97M-V's_barrier": 13, "by_ωB97M-V_it_runs": "from the separate reactants to saddle 1", "its_parts_by_ωB97M-V_kJ_per_mol": {"energy_in_a_vacuum": 102.8, "the_continuum": 67.7, "zero_point_energy": 2.3, "thermal_enthalpy": -4.9, "minus_T_times_entropy": 64.0}, "the_same_rise_by_the_structures'_B3LYP-D4_kJ_per_mol": 228.0}, "rates": [{"celsius": 25, "barrier_by_ωB97M-V_kJ_per_mol": 231.9, "log10_of_the_rate_per_second_with_1_mol_per_L_of_etchant": {"ωB97M-V": -27.8, "PBE0-D3(BJ)": -25.9, "r²SCAN-D4": -23.7, "LC-ωPBE-D3(BJ)": -28.8, "ωB97M-V in C-PCM": -27.4}, "log10_of_the_dilute_rate_constant_from_the_separate_reactants_by_ωB97M-V_L_per_mol_s": -27.8}, {"celsius": 80, "barrier_by_ωB97M-V_kJ_per_mol": 243.1, "log10_of_the_rate_per_second_with_1_mol_per_L_of_etchant": {"ωB97M-V": -23.1, "PBE0-D3(BJ)": -21.4, "r²SCAN-D4": -19.6, "LC-ωPBE-D3(BJ)": -23.9, "ωB97M-V in C-PCM": -22.8}}, {"celsius": 160, "barrier_by_ωB97M-V_kJ_per_mol": 259.2, "log10_of_the_rate_per_second_with_1_mol_per_L_of_etchant": {"ωB97M-V": -18.3, "PBE0-D3(BJ)": -16.9, "r²SCAN-D4": -15.5, "LC-ωPBE-D3(BJ)": -19.0, "ωB97M-V in C-PCM": -18.0}}], "another_path": {"mechanism": "direct: no adduct of the new group was found to lie on the path", "points": ["the reactants' complex", {"point": "saddle 2", "what": "Between the two ends of its descents, Ge2–O8 forms, Ge2–Si5 breaks, H21 moves from O8 to O6, H23 moves from O7 to O9 and H24 moves from O9 to Si5.", "unstable_mode_per_cm": "1193i", "that_mode_mostly_changes": ["O9–H24", "Si5–H24"], "free_energy_at_25_C_kJ_per_mol": {"ωB97M-V": 232.1, "PBE0-D3(BJ)": 226.4, "r²SCAN-D4": 208.4, "LC-ωPBE-D3(BJ)": 237.8, "ωB97M-V in C-PCM": 235.1}, "energy_without_thermal_terms_by_ωB97M-V_kJ_per_mol": 166.3, "centre": "Ge2", "centre's_charge": 1.52, "centre's_neighbours": [{"atoms": "Ge2–Si5", "group": "SiH₄, which leaves", "length_ang": 2.665, "bond_order": 0.39, "charge": 0.58}, {"atoms": "Ge2–O1", "group": "OH", "length_ang": 1.793, "bond_order": 0.75, "charge": -0.82, "hydrogen_bonds_accepted": 1, "angle_from_the_leaving_atom": 136}, {"atoms": "Ge2–O3", "group": "OH", "length_ang": 1.82, "bond_order": 0.68, "charge": -0.88, "hydrogen_bonds_accepted": 0, "angle_from_the_leaving_atom": 88}, {"atoms": "Ge2–O4", "group": "OH", "length_ang": 1.784, "bond_order": 0.78, "charge": -0.85, "hydrogen_bonds_accepted": 0, "angle_from_the_leaving_atom": 105}, {"atoms": "Ge2–O8", "group": "OH₂", "length_ang": 2.123, "bond_order": 0.33, "charge": -0.69, "hydrogen_bonds_accepted": 0, "angle_from_the_leaving_atom": 82}], "other_changing_bonds": [{"atoms": "Si5–H24", "length_ang": 1.746, "bond_order": 0.43}, {"atoms": "O9–H24", "length_ang": 1.46, "bond_order": 0.2}]}, "the products' complex"], "barrier_at_25_C_kJ_per_mol": {"ωB97M-V": 232.1, "PBE0-D3(BJ)": 226.4, "r²SCAN-D4": 208.4, "LC-ωPBE-D3(BJ)": 237.8, "ωB97M-V in C-PCM": 235.1}}, "net_reaction": {"about": "That bond's reaction with the neutral reagent, between separate molecules in the continuum with no explicit water, each at 1 mol/L but for water, which is pure. Against eight measured equilibria, ωB97M-V's net reactions are 28 kJ/mol (109%) too favourable for the four in which HF replaces a borate's OH, and 6 (47%) off on average for the rest.", "smiles": "O + [OH][Ge]([OH])([OH])[SiH3] >> [OH][Ge]([OH])([OH])[OH] + [SiH4]", "free_energy_at_25_C_kJ_per_mol": {"ωB97M-V": -31.9, "PBE0-D3(BJ)": -18.5, "r²SCAN-D4": -29.5, "LC-ωPBE-D3(BJ)": -26.4, "CCSD(T)": -27.9, "ωB97M-V in C-PCM": -35.8}, "energy_without_thermal_terms_by_ωB97M-V_kJ_per_mol": -16.1}, "other_saddles_or_held_points": {"about": "These are the structures' own B3LYP-D4 energies, with no thermal terms, above the reactants' complex. None is on the paths above.", "list": [{"between": ["an adduct", "a side reaction's product"], "is_a_saddle": true, "energy_kJ_per_mol": 137.6, "changing_bonds_ang": ["Ge–O 2.45", "O–H 2.20"]}, {"between": ["the reactants' complex", "an adduct"], "is_a_saddle": true, "energy_kJ_per_mol": 160.3, "changing_bonds_ang": ["Ge–O 2.29"]}]}, "starts_in_the_search": 8525, "series": ["Ge–SiH₃, with OH or SiH₃ on the centre, in which what changes is the number of SiH₃ groups on the centre", "Ge–SiH₃, with H or OH on the centre, in which what changes is the number of OH groups on the centre", "Ge–SiH₃, with OH or F on the centre, in which what changes is the number of F groups on the centre", "M(OH)₃–M′H₃, in which what changes is the elements M and M′", "Ge(OH)₃–SiH₃ with each etchant"], "structures_ang": {"the separate cluster": ["O -1.385 -1.308 1.090", "Ge -0.523 0.125 0.419", "O -1.978 1.059 -0.066", "O 0.119 1.086 1.810", "Si 1.091 -0.348 -1.293", "H -0.780 -2.038 1.298", "H -1.753 1.912 -0.469", "H 1.022 0.824 2.055", "H 0.416 -1.147 -2.342", "H 2.199 -1.111 -0.672", "H 1.572 0.945 -1.831"], "the reactants' complex": ["O -0.906 -0.257 1.520", "Ge 0.607 0.687 1.247", "O 1.669 -0.520 0.430", "O 0.134 1.766 -0.120", "Si 1.539 1.775 3.174", "O 0.772 -2.539 -1.146", "O -1.128 -1.293 -2.319", "O -2.743 -0.816 -0.394", "O -0.080 1.006 -2.714", "H -0.885 -0.814 2.316", "H 2.592 -0.234 0.337", "H -0.367 2.551 0.155", "H 2.864 2.302 2.778", "H 1.651 0.754 4.239", "H 0.608 2.861 3.552", "H -0.005 1.352 -1.788", "H 1.166 -1.833 -0.573", "H 1.482 -2.819 -1.744", "H -0.360 -1.832 -1.893", "H -1.820 -1.140 -1.571", "H -3.272 -1.582 -0.122", "H -2.122 -0.638 0.357", "H -0.657 1.630 -3.181", "H -0.736 -0.365 -2.538"], "saddle 1": ["O -0.456 2.478 -0.262", "Ge -0.343 1.407 1.129", "O 1.222 0.726 1.527", "O -0.895 2.252 2.579", "Si -2.292 -0.378 1.656", "O 0.671 1.073 -2.274", "O 2.389 -0.314 -0.665", "O 0.880 -2.614 -0.600", "O -1.016 -0.691 -1.058", "H -0.042 2.082 -1.075", "H 1.695 0.345 0.733", "H -1.592 2.906 2.394", "H -1.667 -0.546 2.981", "H -3.405 0.587 1.618", "H -2.580 -1.663 0.991", "H -0.392 -1.446 -0.898", "H 1.467 0.650 -1.872", "H 0.894 1.310 -3.186", "H 3.352 -0.425 -0.675", "H 2.003 -1.221 -0.688", "H 0.849 -3.057 0.264", "H 0.977 -3.329 -1.250", "H -0.522 -0.080 -1.659", "H -1.201 -0.053 0.287"], "intermediate 1": ["O 0.395 0.634 -0.768", "Ge 0.670 0.462 0.940", "O 1.993 -0.458 1.574", "O 0.250 1.788 1.956", "Si -1.938 -1.353 0.679", "O 1.322 -1.353 -2.130", "O 2.732 -2.462 -0.019", "O -1.714 3.213 1.050", "O -1.824 2.187 -1.466", "H 0.772 -0.129 -1.339", "H 2.279 -1.219 0.985", "H -0.533 2.346 1.606", "H -2.506 -2.119 1.805", "H -2.761 -0.218 0.229", "H -1.377 -2.174 -0.407", "H -1.029 1.620 -1.358", "H 1.885 -1.821 -1.469", "H 1.924 -1.092 -2.844", "H 3.695 -2.546 -0.116", "H 2.429 -3.334 0.283", "H -2.543 3.003 1.506", "H -1.838 2.898 0.116", "H -1.590 2.824 -2.159", "H -0.695 -0.694 1.346"], "held point 1": ["O -1.312 -0.020 0.366", "Ge -0.486 -0.019 -1.152", "O 1.130 -0.617 -1.329", "O -0.948 1.228 -2.280", "Si -2.462 -2.467 -1.461", "O 1.155 2.578 0.437", "O 2.504 0.712 1.908", "O 1.973 -1.840 0.859", "O -1.329 2.328 1.424", "H 2.735 -2.432 0.756", "H 1.443 -1.130 -0.521", "H -0.354 1.285 -3.051", "H -1.917 -3.112 -0.254", "H -2.481 -3.319 -2.665", "H -3.677 -1.664 -1.246", "H -1.947 2.938 0.991", "H 1.291 -2.370 1.304", "H 1.653 3.408 0.494", "H 2.317 -0.204 1.606", "H 2.234 0.729 2.839", "H -1.372 -1.421 -1.872", "H 1.671 1.922 0.971", "H -1.394 0.912 0.788", "H -0.426 2.576 1.086"], "the products' complex": ["O -1.218 -1.263 -2.106", "Ge 0.124 -1.385 -0.937", "O -0.818 -1.407 0.588", "O 1.134 -2.816 -1.167", "Si 2.794 -0.119 2.229", "O -1.946 0.964 0.741", "O -3.138 0.607 -1.457", "O 1.278 -0.060 -1.010", "O 0.215 2.270 0.090", "H -0.917 -1.263 -3.030", "H -0.274 -1.646 1.358", "H 0.615 -3.630 -1.270", "H 3.438 -0.209 3.564", "H 2.042 1.156 2.137", "H 3.837 -0.166 1.177", "H -1.556 0.038 0.840", "H -2.492 0.905 -0.149", "H -1.146 1.555 0.542", "H -3.109 1.370 -2.056", "H -2.499 -0.049 -1.828", "H 0.914 0.787 -0.658", "H 1.861 -1.260 2.062", "H 0.096 3.039 -0.491", "H 0.764 2.581 0.829"], "saddle 2": ["O -1.423 -1.249 0.303", "Ge -0.866 0.293 1.032", "O -0.336 -0.349 2.651", "O -2.124 1.412 1.619", "Si 1.374 1.736 0.994", "O -0.044 0.100 -2.847", "O 0.756 -2.964 0.063", "O -1.204 1.319 -0.795", "O 1.609 -0.555 -0.757", "H -1.732 -1.145 -0.612", "H 0.273 -1.101 2.569", "H -2.223 1.330 2.582", "H 0.539 2.609 1.845", "H 2.473 1.100 1.744", "H 1.781 2.402 -0.257", "H 1.102 -0.417 -1.596", "H 0.299 0.667 -3.557", "H 1.095 -3.267 0.920", "H -0.548 -0.601 -3.293", "H -0.107 -2.534 0.261", "H -0.838 0.884 -1.621", "H -2.134 1.543 -0.969", "H 1.413 -1.491 -0.465", "H 0.864 0.275 0.185"]}, "run_times": ["search by a learned potential (OrbMol-v2) plus a model of solvation (24 atoms): 753 s on 32 vCPUs (AMD EPYC).", "convergence of saddles, with the descents to their ends, by B3LYP-D4 in C-PCM water, in PySCF, 6 runs (24 atoms): 97 to 1,078 s each on 8 vCPUs (Intel Xeon).", "relaxation of the lowest candidates by B3LYP-D4 in C-PCM water, in PySCF, 4 runs (24 atoms): 145 to 470 s each on 8 vCPUs (AMD EPYC, Intel Xeon).", "vibrations by B3LYP-D4 in C-PCM water, in PySCF, 6 runs (24 atoms): 701 to 856 s each on 16 vCPUs (AMD EPYC, Intel Xeon).", "search by a learned potential (OrbMol-v2) plus a model of solvation, 2 runs (11 to 13 atoms): 84 to 310 s each on 16 vCPUs (AMD EPYC).", "relaxation of the lowest candidates by B3LYP-D4 in C-PCM water, in PySCF, 5 runs (3 to 13 atoms): 15 to 108 s each on 4 vCPUs (AMD EPYC, Intel Xeon).", "vibrations by B3LYP-D4 in C-PCM water, in PySCF, 5 runs (3 to 13 atoms): 7 to 236 s each on 4 vCPUs (AMD EPYC, Intel Xeon).", "search by a learned potential (OrbMol-v2) plus a model of solvation, 3 runs (3 to 9 atoms): 10 to 198 s each on 4 vCPUs (AMD EPYC, Intel Xeon).", "def2-TZVPD single points in PySCF, in four functionals in SMD water, and in ωB97M-V also in C-PCM and a vacuum, 11 runs (3 to 24 atoms): 18 to 540 s each on 4 vCPUs (AMD EPYC)."]}